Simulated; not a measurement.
{"formula": "NbRuGa", "space_group": "P-62m", "property": "optical response and colour of a metal", "method": {"name": "r²SCAN", "program": "dft", "known_error": "In our tests on 21 metals, its reflectance near 633 nm missed the measured one by 4 percentage points in the median, but by 19 to 28 in copper, TiN and AuAl₂, and in an earlier test by 38 in VN."}, "notes": ["The spectrum is that of independent particles, without local fields or spin–orbit coupling. The free electrons' damping isn't calculated, but taken as 0.1 eV. The transitions between bands are smeared by 0.1 eV, and their lifetimes, which would smooth peaks and dips, are left out.", "A reflectance is a flat surface's at normal incidence, and the colour is that of its mirror reflection in daylight. They and ε are means over polarisations. The film is free-standing and has that mean ε, and the sunlight is AM1.5G. The sphere is far smaller than the wavelength, and a value for a range is a mean over photon energy. The dip is the lowest clear local minimum from 390 to 750 nm, and its place is only rough.", "The lowest plasmon is taken as the first energy at which ε₁ rises through zero with an ε₂ under 2, or under 5 if that zero is sharp. The strongest peak of energy loss can lie far higher. Over 8 eV ε₁ often grazes zero, so the plasmon can be many eV wide, and another zero could have counted. Its energy hasn't been tested against measurement."], "values": {"unscreened_plasma_energy_of_free_electrons_eV": 2.32, "least_unscreened_plasma_energy_over_polarisations_eV": 2.18, "polarisation_of_plasmon_and_onset": "none, as they are those of the mean ε", "lowest_plasmon_eV": 20.36, "interband_onset_eV": null, "reflectance_percent": {"450 nm": 56, "550 nm": 59, "633 nm": 60, "650 nm": 60}, "permittivity_at_633_nm": {"ε1": 16, "ε2": 39}, "dip_in_reflectance": {"wavelength_nm": 390, "reflectance_percent": 54}, "interband_ε2": {"0.5 eV": 24, "0.75 eV": 19, "1 eV": 17, "1.25 eV": 22, "1.5 eV": 32, "2 eV": 39, "3 eV": 23, "5 eV": 12}, "colour_CIELAB": {"L*": 82, "a*": -1, "b*": 3, "C*": 3}, "sunlight_absorbed_by_an_opaque_piece_percent": 43, "daylight_through_a_10_nm_film_percent": 11, "width_of_hyperbolic_range_eV": 0.0, "absorption_of_a_small_sphere_in_water_um2_per_um3": {"400 to 700 nm": 8.2, "700 to 1350 nm": 1.9}, "mean_interband_ε2_from_800_to_2500_nm": 21}, "structure": {"cell": {"a": 7.244, "c": 3.059}, "sites": [["Nb", "3f", 0.3762, 0, 0], ["Ru", "1a", 0, 0, 0], ["Ru", "2d", "1/3", "2/3", 0.5], ["Ga", "3g", 0.7127, 0, 0.5]], "relaxed_in": "r²SCAN", "starting_structure": "a calculated one from the Alexandria database"}, "ground_state": {"method": "r²SCAN", "program": "dft", "energy_above_hull_meV_per_atom": 96, "magnetic_order": "none"}, "notes_on_the_results": {"notes": ["The free electrons' plasma energy is 2.32 eV (2.4 across c and 2.2 along c). The mean ε₁ first rises through zero at 0.38 eV, but with an ε₂ of 44 that is too damped to count as a plasmon. The lowest zero that is sharp, or has little loss, is the plasmon at 20.36 eV.", "Up to 8 eV, the mean ε₂ of the transitions between bands has a local peak of 40 at 1.9 eV. It is already over 1 at 0.3 eV, the lowest energy that is looked at, so no onset is given. A clear window, in which it stays under 1 just above the plasmon, is looked for only where the plasmon lies under 5 eV.", "At 633 nm, depending on the polarisation, it reflects 61% across c and 58% along c, a contrast of 4 points by the unrounded values.", "The absorption of a small sphere of it in water has no strong, clear peak between 0.5 and 5 eV, but rises to 41 μm² per μm³ by 5 eV. The sphere's plasmon needs ε₁ near −3.5 and a small ε₂.", "From 3.40 eV to 3.55 eV, ε₁ is negative for one polarisation and positive for another, and that is the widest of several such stretches. But to count as hyperbolic it has to be larger in size than ε₂ in both, and no such range is 0.05 eV wide. Within that stretch it comes nearest at 3.46 eV, where ε is 2.5 + 24i across c and −3.0 + 28i along c."]}, "run_times": {"this_property": ["r²SCAN single point with independent-particle optics (9 atoms, 504 k-points, 137 bands, k·p interpolation between the k-points): 78 s on 4 vCPUs (AMD EPYC)."]}}